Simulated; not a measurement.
{"formula": "SrLu2O4", "space_group": "Pnma", "property": "dielectric response", "method": {"name": "r²SCAN perturbation theory, at 0 K", "program": "dft", "known_error": "In our tests against measurements, in r²SCAN, electronic permittivities of main-group and closed-shell compounds were typically 4% too high (65 crystals), and static ones under 20 were 4% off (85, mostly measured at room temperature)."}, "notes": ["The indices and the reflectance, at normal incidence, hold well below the gap and above the vibrations, and the polarisability is by Clausius and Mossotti's relation. A single permittivity is a mean over directions, and the single index and the reflectance follow from the mean electronic permittivity. The principal indices are listed lowest first, and the birefringence is their spread.", "Tensors have x along a and y in the plane of a and b, and a Born tensor is that of the atom at its site's listed position, with a row for each direction of the field. An element's sites are numbered in the structure's order.", "The listed frequencies are harmonic, at Γ and transverse, with each degenerate set given once. Stability away from Γ wasn't calculated.", "The remaining notes are on the crystal's structure and ground state.", "The gap in r²SCAN is typically 20 to 30% too narrow, by our tests."], "caution": "The crystal's structure or ground state is in some doubt; see the notes after the results.", "structure": {"cell": {"a": 9.965, "b": 3.331, "c": 11.73}, "sites": [["Sr", "4c", 0.2462, 0.25, 0.1508], ["Lu", "4c", 0.0739, 0.25, 0.3883], ["Lu", "4c", 0.0786, 0.25, 0.8912], ["O", "4c", 0.0757, 0.25, 0.5762], ["O", "4c", 0.2902, 0.25, 0.8306], ["O", "4c", 0.3776, 0.25, 0.521], ["O", "4c", 0.4816, 0.25, 0.2832]], "relaxed_in": "r²SCAN", "starting_structure": "a calculated one from the Open Quantum Materials Database"}, "values": {"static_permittivity": 17.1, "electronic_permittivity": 3.93, "ionic_permittivity": 13.1, "refractive_index": 1.98, "principal_refractive_indices": [1.958, 1.981, 2.012], "birefringence": 0.054, "reflectance_below_the_gap": 0.109, "electronic_polarisability_Å3_per_formula_unit": 11.5, "static_permittivity_tensor": [[17.7, 0, 0], [0, 17.7, 0], [0, 0, 15.9]], "electronic_permittivity_tensor": [[3.83, 0, 0], [0, 4.05, 0], [0, 0, 3.92]], "born_charges_e": [{"site": "Sr", "mean": 2.51, "tensor": [[2.67, 0, 0.06], [0, 2.36, 0], [0.07, 0, 2.5]]}, {"site": "Lu1", "mean": 3.71, "tensor": [[3.34, 0, -0.16], [0, 3.91, 0], [-0.07, 0, 3.88]]}, {"site": "Lu2", "mean": 3.65, "tensor": [[3.42, 0, -0.25], [0, 4.07, 0], [-0.16, 0, 3.45]]}, {"site": "O1", "mean": -2.46, "tensor": [[-2.32, 0, -0.03], [0, -2.62, 0], [0.09, 0, -2.44]]}, {"site": "O2", "mean": -2.48, "tensor": [[-2.85, 0, -0.05], [0, -2.59, 0], [-0.05, 0, -1.98]]}, {"site": "O3", "mean": -2.45, "tensor": [[-2.32, 0, 0.02], [0, -2.6, 0], [-0.01, 0, -2.44]]}, {"site": "O4", "mean": -2.48, "tensor": [[-1.94, 0, 0.37], [0, -2.52, 0], [0.53, 0, -2.97]]}], "infrared_active_frequencies_cm-1": [69, 75, 75, 89, 101, 102, 127, 135, 159, 170, 188, 196, 224, 235, 264, 278, 278, 296, 298, 299, 358, 360, 386, 415, 424, 453, 484, 485, 551, 558, 602, 606], "permittivity_that_each_adds": [0.42, 0.0, 0.01, 0.08, 0.0, 0.0, 0.24, 0.07, 1.26, 0.55, 0.0, 0.02, 0.0, 0.68, 4.46, 0.19, 2.8, 0.0, 1.75, 0.09, 0.0, 0.01, 0.01, 0.26, 0.07, 0.13, 0.02, 0.01, 0.0, 0.0, 0.0, 0.02], "other_optical_frequencies_cm-1": [58, 67, 71, 77, 83, 83, 94, 95, 95, 95, 107, 111, 111, 126, 147, 152, 167, 171, 187, 190, 198, 215, 246, 276, 286, 301, 302, 311, 338, 338, 342, 350, 356, 361, 383, 385, 392, 400, 421, 422, 424, 434, 453, 454, 498, 504, 568, 614, 621], "highest_polar_longitudinal_frequency_cm-1": 624}, "ground_state": {"method": "r²SCAN", "program": "dft", "energy_above_hull_meV_per_atom": 0, "magnetic_order": "none"}, "notes_on_the_results": {"notes": ["Of the 13.1 that the ions add to the mean permittivity, 4.46 comes from the vibration at 264 cm⁻¹ (kinetic energy 88% O), 2.80 from that at 278 cm⁻¹ (82% O and 18% Lu) and 1.75 from that at 298 cm⁻¹ (91% O). The lowest vibration that adds 0.1 or more is at 69 cm⁻¹ (81% Lu and 15% O), and adds 0.42. The polar vibrations' mean frequency, weighted by what each adds and taken over inverse squares, is 201 cm⁻¹.", "The lowest optical vibration's kinetic energy is 87% Lu, and the highest one's 96% O.", "The structure's symmetry forbids piezoelectricity.", "The remaining notes are on the crystal's structure and ground state.", "Learned potentials relaxed some other structures of this formula and put them higher, and DFT didn't calculate them, so one may still be lower."]}, "run_times": {"this_property": ["r²SCAN DFPT Γ-point phonons, permittivity and Born charges with their ground state (28 atoms, 24 k-points, further k-points of its own for the field's response): 2.2 min on 16 vCPUs (AMD EPYC)."]}}